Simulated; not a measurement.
{"formula": "Ge2Br3F", "space_group": "C2/m", "property": "orbital make-up of the electronic states", "method": {"name": "r²SCAN+rVV10, with Löwdin's projections of the states", "program": "our DFT code", "known_error": "In our tests on 61 crystals, our DFT code and VASP agreed within 0.05 eV on a centre and 1 point on a share nine times in ten, but another choice of orbitals often changes a share by 10 to 60% of itself, and typically moves a centre by 0.1 eV, or by 0.3 for an early metal's d and 0.7 for a metal's p."}, "notes": ["Our DFT code projects the states on free atoms' orbitals, made orthogonal by Löwdin's method, and our own script averages over energy, so counts and shares are approximate.", "A shell's centre is the mean energy of the middle 80% of its filled states, over all its element's atoms, and its marks are the means around their 10% and 90% points. Its count includes its share of the bonds, so a formally empty shell has one too.", "What a shell has below the lowest energy that is counted, as in the 2s bands of N, O and F, is left out, so its count can be short.", "Energies are from the valence-band top, and states are counted down to −12 eV, or −17 for Ge 4s. A shell may have gaps between its marks, so its centre is a mean and needn't be a level. Weight in a distant band can pull a mark far out, and the centre too.", "The shares of the highest filled and the lowest empty state are means over any states that are degenerate with them. Those within 0.3 eV can differ, since a flatter band nearby can outweigh that state.", "The rest of the states lies in shells that aren't named, such as most elements' outer s, or in no orbital, as between the atoms.", "These states are calculated without spin–orbit coupling, which would split Br 4p.", "The remaining notes are on the crystal's structure and ground state.", "The gap of a halide in r²SCAN+rVV10 is typically 25 to 35% too narrow, by our tests."], "caution": "The crystal's structure or ground state is in some doubt; see the notes after the results.", "structure": {"cell": {"a": 21.256, "b": 3.927, "c": 8.977, "beta": 112.41}, "sites": [["Ge", "4i", 0.0966, 0, 0.3282], ["Ge", "4i", 0.3603, 0, 1.0118], ["Br", "4i", 0.0294, 0, 0.8093], ["Br", "4i", 0.2218, 0, 0.1596], ["Br", "4i", 0.403, 0, 0.4744], ["F", "4i", 0.4013, 0, 0.8652]], "relaxed_in": "r²SCAN+rVV10", "starting_structure": "a calculated one from the Alexandria database"}, "values": {"filled_shells": {"Ge 4s": {"electrons_per_atom": 1.9, "centre_eV": -5.75, "lower_mark_eV": -9.1, "upper_mark_eV": -0.5}, "Ge 4p": {"electrons_per_atom": 1.3, "centre_eV": -3.09, "lower_mark_eV": -4.9, "upper_mark_eV": -0.9}, "Br 4p": {"electrons_per_atom": 5.3, "centre_eV": -2.08, "lower_mark_eV": -4.4, "upper_mark_eV": -0.6}, "F 2p": {"electrons_per_atom": 5.6, "centre_eV": -4.8, "lower_mark_eV": -7.6, "upper_mark_eV": -2.8}}, "shares_within_0.3_eV_of_the_valence_band_top_percent": {"Br 4p": 65, "Ge 4s": 23, "Ge 4p": 9, "F 2p": 2, "the rest": 1}, "shares_within_0.3_eV_of_the_conduction_band_bottom_percent": {"Ge 4p": 77, "Br 4p": 9, "Ge 4s": 1, "the rest": 12}, "shares_of_the_highest_filled_state_percent": {"Br 4p": 66, "Ge 4s": 23, "Ge 4p": 7, "F 2p": 3, "the rest": 1}, "shares_of_the_lowest_empty_state_percent": {"Ge 4p": 79, "Br 4p": 7, "Ge 4s": 1, "the rest": 13}}, "ground_state": {"method": "r²SCAN+rVV10", "program": "our DFT code", "energy_above_hull_meV_per_atom": 72, "magnetic_order": "none"}, "notes_on_the_results": {"notes": ["The remaining notes are on the crystal's structure and ground state.", "The crystal's relaxation moved far from the starting structure."]}, "run_times": {"this_property": ["Our DFT code, r²SCAN+rVV10 single point with density of states (12 atoms, 147 k-points, 1,575-point k-mesh for the density of states): 61 s on 16 vCPUs (Intel Xeon)."]}}